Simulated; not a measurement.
{"fragment": "SiCl2I", "formula": "SiCl2I", "face": "TaSi₂(10-12)", "about": "Part of a network of reactions for the thermal atomic layer deposition of TaSi2 on itself. The slab was cut from the crystal at rev-vdW-DF2's lattice (a = 4.800, c = 6.586 Å), and is 7.6 Å thick, with its lowest 52% of atoms held and Si outermost. In rev-vdW-DF2 it had the lowest surface energy of 24 endings of 6 low-index faces that aren't polar, each in its smallest cell, at chemical potentials midway between those of the film's equilibria with its two neighbouring solids. In rev-vdW-DF2's tests of this slab with Cl, CO and an adatom, a finer k-mesh than the energies' moved an energy of adsorption by up to 0.009 eV (0.6%), a wider cell (where the site was the same) by 0.01 eV (0.7%), and more held layers by 0.06 eV (3.8%), where the percentages are of those energies' mean size.", "method": "Plane-wave PAW DFT. rev-vdW-DF2 made the structures and vibrations, from starts that learned potentials proposed, and r²SCAN+rVV10, optB88-vdW and RPBE are single points on those structures. optB88-vdW is close kin to rev-vdW-DF2, so their agreement shows little, and RPBE has no dispersion, so it binds large fragments too weakly. A star marks what is adsorbed. Each fragment is alone in its cell on a clean face, where a film that grows is crowded and rough. Energies are electronic, with no zero-point energy unless they say so. The slab is Ta27Si60, with its lowest 45 atoms held, in a cell of 1.53 nm² by 25 Å, with a dipole correction. Its k-mesh is 2×2 shifted for structures and 3×3 shifted for energies, which are extrapolated from a Gaussian smearing of 0.2 eV. Each energy had a search for lower electronic states. rev-vdW-DF2's also tested for a magnet, and the other methods have spin only where it found one. Free molecules and solids were relaxed in rev-vdW-DF2 too, in cells and meshes of their own, and each method has one cutoff for them and the slab. Atoms count as bonded within 1.22 times the sum of their covalent radii plus 0.1 Å, and hollows of different stacking aren't told apart. Wavenumbers are with the slab held still, so by the reduced mass the stretch of a bond to one of its atoms is too low, by up to about half where that atom is much the lighter.", "search": "The learned potential PET-MAD relaxed 112 starts, which were made by docking it at random sites. It then tried 64 changes to the lowest. Another learned potential relaxed 144 more starts. DFT relaxed 5 of the proposed structures.", "known_errors": ["Against 9 binding energies of H, O and small molecules on Ru, Rh and Ir, derived from measurements, the mean absolute error was 0.33 eV (29% of the mean size) in rev-vdW-DF2, 0.49 (43%) in r²SCAN+rVV10, 0.33 (29%) in optB88-vdW and 0.29 (25%) in RPBE. In rev-vdW-DF2, all of them were too strong. RPBE's error is mostly that of NH₃ and two alkanes, which it binds too weakly or not at all. In rev-vdW-DF2, 7 differences between them of over 0.2 eV (0.61 on average) were 25% off, and 100% had the right sign. So rev-vdW-DF2 missed our pass mark (0.2 eV and 25%, with differences under 50% off and 85% right in sign). Trends between faces are barely tested. No measured case had a halogen, a precursor or a large ligand, or was on Mo or a compound.", "A random 75 early fragments were searched again, about three times as hard and from another seed. In rev-vdW-DF2 that found a state over 0.1 eV lower (3% of a mean formation energy) in 6 of them, by at most 0.8 eV. The larger ones among them had had about 50 to 65 starts on PET-MAD, where later ones have 112."], "first_starts_that_became_something_else_on_PET-MAD": {"SiCl2* + I*": 26, "SiClI* + Cl*": 12, "SiCl* + Cl* + I*": 5, "SiI* + 2 Cl*": 2}, "formation_energy_eV": {"reaction": "2 HCl(g) + SiH4(g) + HI(g) → SiCl2I* + 3.5 H2(g)", "rev-vdW-DF2": -3.49, "r²SCAN+rVV10": -3.5, "optB88-vdW": -3.53, "RPBE": -2.2, "range": "1.33 eV, 42% of their mean size (0.04 eV without RPBE)", "signs": "agree"}, "in_rev-vdW-DF2": {"bonded": "Si to 1 Ta; I to 1 Si and 1 Ta", "bonds_to_the_slab_Å": {"Si2–Ta(s)": [2.57], "I4–Si(s)": [3.09], "I4–Ta(s)": [3.1]}, "own_bonds_Å": {"Cl1–Si2": 2.1, "Si2–Cl3": 2.1, "Si2–I4": 2.72}, "bader_charge_e": -0.47, "bader_charges_e": {"Cl1": -0.73, "Si2": 1.35, "Cl3": -0.73, "I4": -0.36}, "work_function_eV": {"clean": 4.94, "with_it": 5.12}, "d_band_centre_of_the_bonded_atoms_when_clean_eV": 0.62, "largest_move_of_a_slab_atom_Å": 0.15, "wavenumbers_cm-1": "36 37 41 72 77 100 122 132 209 246 473 481", "poses_and_their_eV_above_it_on_the_structures_mesh": [["Si to 1 Ta; I to 1 Si and 1 Ta", 0.0], ["Si to 1 Ta; I to 1 Si", 0.08], ["Si to 1 Ta", 0.18], ["Cl to 1 Ta; Si to 1 Ta; I to 1 Si", 0.2], ["Cl to 1 Ta; Si to 1 Si and 1 Ta", 0.36]], "structure_Å": "Cl1 0.00 0.00 3.07; Si2 0.93 1.39 1.79; Cl3 2.47 2.10 3.04; I4 -0.80 3.50 1.89; Ta(s) 1.17 1.09 -0.75; Ta(s) -0.24 4.01 -1.12; Si(s) -2.75 2.89 -0.41"}, "run_times": ["a search for a fragment's poses with the learned potential PET-MAD (91 atoms): 506 s on 16 vCPUs (AMD EPYC).", "relaxations with a learned potential, and not DFT (91 atoms): 16 s on one shared H100.", "rev-vdW-DF2 relaxation of a slab, 6 runs (87 to 91 atoms): 36 to 192 s each on 16 vCPUs (AMD EPYC).", "rev-vdW-DF2 single point on a slab, with a search for lower electronic states, 4 runs (87 to 91 atoms): 24 to 460 s each on 16 vCPUs (AMD EPYC).", "r²SCAN+rVV10 single point on a slab, with a search for lower electronic states, 2 runs (87 to 91 atoms): 135 to 334 s each on 16 vCPUs (AMD EPYC).", "optB88-vdW single point on a slab, with a search for lower electronic states, 2 runs (87 to 91 atoms): 43 to 117 s each on 16 vCPUs (AMD EPYC).", "RPBE single point on a slab, with a search for lower electronic states, 2 runs (87 to 91 atoms): 48 to 76 s each on 16 vCPUs (AMD EPYC).", "rev-vdW-DF2 force constants of an adsorbate by finite differences in the DFT code (91 atoms): 667 s on 16 vCPUs (AMD EPYC)."]}